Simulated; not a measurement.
{"formula": "NaErO2", "space_group": "C2/c", "property": "point defect", "of": {"defect": "Na vacancy", "site": ["Na", "4e", 0, 0.0557, 0.25]}, "method": {"name": "HSE06 supercell at one k-point, with the atoms held where r²SCAN left them after a search in PBEsol, and corrected for its size", "program": "VASP 6.6.1, with our DFT code for the band gap and the permittivities, and pydefect 0.10.1 for the correction", "known_error": "This sort of defect wasn't checked systematically, but donors' levels deeper than 0.1 eV were 0.3 eV from measured ones on average, and anion vacancies' 0.5 eV; it binds localised holes less deeply than our study in r²SCAN, by up to 2 eV in the widest gaps."}, "notes": ["The remaining notes are on the crystal's structure and ground state.", "Er is calculated as trivalent, with its 4f electrons held in the core, so their moment and levels are left out. Its PAW file is pslibrary's, regenerated with an added f projector that was set by agreement with VASP.", "The gap in r²SCAN is usually too narrow, but the 4f levels that are left out, above all Pr's and Tb's, can really lie inside a wide gap, and make the real one narrower still."], "caution": "Some of these results are doubtful; see the notes after them.", "structure": {"cell": {"a": 6.565, "b": 13.037, "c": 5.847, "beta": 122.92}, "sites": [["Na", "4e", 0, 0.0557, 0.25], ["Na", "4e", 0, 0.8198, 0.25], ["Er", "4e", 0, 0.3067, 0.25], ["Er", "4e", 0, 0.5672, 0.25], ["O", "8f", 0.2056, 0.4365, 0.2082], ["O", "8f", 0.2296, 0.3119, 0.7099]], "relaxed_in": "r²SCAN", "starting_structure": "a measured one from the Crystallography Open Database"}, "values": {"host_band_gap_eV": 5.87, "stable_charges": [0, -1], "further_charges_may_be_stable": true, "transition_levels": [{"charges": "0/-1", "above_valence_band_eV": null, "below_conduction_band_eV": null}]}, "ground_state": {"method": "r²SCAN", "program": "our DFT code", "energy_above_hull_meV_per_atom": 0, "magnetic_order_without_4f_moments": "none"}, "notes_on_the_results": {"notes": ["Charges from +1 to −1 were calculated, in a supercell of 64 atoms whose images lie 9.8 Å apart. There, at one mean-value k-point, away from Γ, VASP relaxed ten defect structures with PBEsol, and then, with r²SCAN, the best at each charge that the defect held. A relaxation stops, often at its first step in the second functional, once it is predicted to gain under 4 meV more in the first or 8 meV in the second, and that gain is counted. One that runs out of steps may have up to 50 meV left. The size correction (after Kumagai and Oba) uses a static permittivity of 10.8 to 19.1 by axis. Of two sites it is on the one that is lowest at a charge of −1, by 0.01 eV in PBEsol. Its other charges were started only there, and on another site its levels may differ.", "VASP then ran HSE06 on two of the defect's structures and on the perfect cell, with the atoms held. Those are the states that were stable in r²SCAN or might become so, and the hybrid hasn't tested any other charge. The valence-band top is the perfect cell's highest level, moved by r²SCAN's step from its k-point to the true top, and the gap of 5.9 eV is HSE06's by our DFT code. The 4f electrons of Er are held in the core, so any band edge, level or trapping that they would bring is left out.", "As the Fermi level rises through the gap, the defect's charge goes from 0 to −1. (0/−1) isn't settled: at a charge of 0, the study in r²SCAN, with self-interaction taken out, traps its hole, and the hybrid binds it less than that study does, and by under 0.6 eV if at all, on a structure from that study. It isn't known whether the defect can turn positive.", "Counting from the valence-band top, the study from r²SCAN's energies, in the same gap, has (0/−1) at 1.06 eV. That study's energy at a charge of 0 isn't plain r²SCAN's, whose self-interaction tends to spread a carrier. The trapped hole's energy is taken from its orbital, as calculated in the same structure without that carrier.", "At a charge of −1, its 6 nearest O (at first 2.39 to 2.67 Å away) move about 0.1 Å outwards.", "With self-interaction taken out, the study in r²SCAN traps a hole 1.06 eV from the valence-band top, at a charge of 0. Methods can differ by half an eV or more on such a carrier, even on one structure.", "These further numbers aren't settled. A state at a charge of 0 isn't counted, since a carrier is bound less than in r²SCAN with its self-interaction taken out. If it is counted, then by HSE06's own states, at 0 and −1, (0/−1) lies 0.50 eV above the valence-band top.", "No starting structure put a second hole into the first one's distortion, so a state with two may lie lower than any here, which would deepen its level or add one.", "The study in r²SCAN has these doubts, which the hybrid hasn't tested. With the Fermi level at the valence-band top, Er on Na's site and a distant vacancy of Er together cost 0.6 eV less, so there this vacancy may turn into such a pair.", "HSE06 often makes so wide a gap too narrow, by a few tenths of an eV or, in the widest, by over 2 eV, so levels may lie further from one edge or both than is given, and one just inside the true gap may be missed."]}, "run_times": {"this_property": ["Our DFT code, r²SCAN single point (16 atoms, 48 k-points): 14 s on 4 vCPUs (AMD EPYC).", "Our DFT code, HSE06 single point with band energies (16 atoms, 36 k-points, bands at 2 k-points): 74 s on 16 vCPUs (AMD EPYC).", "Our DFT code, r²SCAN single point with band energies (16 atoms, 90 k-points, bands at 4 k-points): 19 s on 4 vCPUs (AMD EPYC).", "Our DFT code, r²SCAN DFPT Γ-point phonons, permittivity and Born charges with their ground state (16 atoms, 48 k-points, 576-point k-mesh for the field's response in a reduced basis): 6.7 min on 16 vCPUs (AMD EPYC).", "pydefect, finite-size charge corrections, 17 runs: 2 to 3 s each on 4 vCPUs, summing to 37 s.", "Its runs, timed or not, include those on the perfect crystal, and the semilocal search for the defect's structures."]}}